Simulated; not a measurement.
{"formula": "Na2MoO4", "space_group": "Fd-3m", "property": "relaxed structure and ground state", "method": {"name": "LAK", "program": "VASP 6.6.1", "in_general": "The crystal is relaxed with density functional theory in VASP, a plane-wave PAW code, using LAK, a meta-GGA functional, with spin. DFT starts from a learned potential's guess (PET-MAD or PET-OMat) where that lies near the starting structure, and from the starting structure too where the guess goes far. A few collinear magnetic orders are tried wherever a moment survives, and the relaxation keeps the starting symmetry unless such an order lowers it. All this is at 0 K, for perfectly ordered crystals, without zero-point energy, spin–orbit coupling, a Hubbard U or long-range dispersion forces. VASP gives the energies, forces and stresses, and our own optimiser moves the atoms and the cell, with the stress corrected for the finite cutoff."}, "values": {"volume_Å3_per_atom": 13.13, "density_g_per_cm3": 3.72, "formation_energy_eV_per_atom": -2.335, "band_gap_eV": 4.87, "least_direct_gap_eV": 4.89, "magnetic_order": "none"}, "structure": {"origin_choice": 2, "cell": {"a": 9.027}, "sites": [["Na", "16c", 0, 0, 0], ["Mo", "8b", 0.375, 0.375, 0.375], ["O", "32e", 0.2613, 0.2613, 0.2613]], "relaxed_in": "LAK", "starting_structure": "a measured one from the Crystallography Open Database", "before_relaxation": {"space_group": "Fd-3m", "origin_choice": 2, "cell": {"a": 9.109}, "sites": [["Na", "16c", 0, 0, 0], ["Mo", "8b", 0.375, 0.375, 0.375], ["O", "32e", 0.2627, 0.2627, 0.2627]]}}, "measured": ["Measured at 298 K: a = 9.109 Å (Fortes, Acta Crystallographica E, 2015; COD 2240655). The relaxed volume is 2.7% smaller. In the measured cell, the relaxed fractional coordinates put every atom within 0.03 Å of its measured place."], "notes_on_the_results": {"notes": ["Relaxed Na₂MoO₄: space group Fd-3m, 14 atoms in the primitive cell, 13.13 Å³ per atom, 3.72 g/cm³", "Neighbours: Na has 6 O at 2.36 Å [NaO₆ octahedron, angles 85 to 95°]. Mo has 4 O at 1.78 Å [MoO₄ tetrahedron]. O has 1 Mo at 1.78 Å and 3 Na at 2.36 Å. The shortest Na–Na distance is 3.19 Å, Na–Mo 3.74 Å and Mo–Mo 3.91 Å.", "Formation energy: −2.335 eV per atom, from bcc Na (space group Im-3m), bcc Mo (space group Im-3m) and O₂ molecules.", "Magnetism: no moments survive from a start with parallel spins.", "Band gap (LAK): 4.87 eV, indirect, from a point near k = (0.14, 0.14, 0.05) to a point near k = (0.48, 0, 0). At their nearest, the two edges' k-points lie 0.25 Å⁻¹ apart. The least direct gap is 4.89 eV, at a point near k = (0.22, 0, 0). Here k is in the reciprocal axes of the conventional cell."]}, "run_times": {"this_calculation": ["VASP, LAK single point, 2 runs (14 atoms): 2.3 min (5×5×5 k-mesh) and 2.3 min (3×3×3 k-mesh, spin-polarised, light settings) on 4 vCPUs (AMD EPYC).", "The learned potential PET-OMat, finite-difference Hessian to precondition DFT's relaxation (14 atoms): 13 s on 4 vCPUs (AMD EPYC).", "VASP, LAK relaxation (14 atoms, 3×3×3 k-mesh, 4 steps): 4.7 min on 4 vCPUs (AMD EPYC).", "VASP, LAK single point with band energies (14 atoms, 4×4×4 k-mesh, bands at 57 k-points): 6.6 min on 4 vCPUs (AMD EPYC).", "Together these used 65 vCPU-minutes."]}}